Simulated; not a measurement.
{"formula": "Ti6Sn2As", "space_group": "P-62m", "property": "optical response and colour of a metal", "method": {"name": "r²SCAN", "program": "dft", "known_error": "In our tests on 21 metals, its reflectance near 633 nm missed the measured one by 4 percentage points in the median, but by 19 to 28 in copper, TiN and AuAl₂, and in an earlier test by 38 in VN."}, "notes": ["The spectrum is that of independent particles, without local fields or spin–orbit coupling. The free electrons' damping isn't calculated, but taken as 0.1 eV. The transitions between bands are smeared by 0.1 eV, and their lifetimes, which would smooth peaks and dips, are left out.", "A reflectance is a flat surface's at normal incidence, and the colour is that of its mirror reflection in daylight. They and ε are means over polarisations. The film is free-standing and has that mean ε, and the sunlight is AM1.5G. The sphere is far smaller than the wavelength, and a value for a range is a mean over photon energy. The dip is the lowest clear local minimum from 390 to 750 nm, and its place is only rough.", "The lowest plasmon is taken as the first energy at which ε₁ rises through zero with an ε₂ under 2, or under 5 if that zero is sharp. The strongest peak of energy loss can lie far higher. Over 8 eV ε₁ often grazes zero, so the plasmon can be many eV wide, and another zero could have counted. Its energy hasn't been tested against measurement."], "values": {"unscreened_plasma_energy_of_free_electrons_eV": 2.14, "least_unscreened_plasma_energy_over_polarisations_eV": 1.41, "polarisation_of_plasmon_and_onset": "along c", "lowest_plasmon_eV": 17.27, "interband_onset_eV": null, "reflectance_percent": {"450 nm": 50, "550 nm": 45, "633 nm": 51, "650 nm": 54}, "permittivity_at_633_nm": {"ε1": -1.4, "ε2": 14}, "dip_in_reflectance": {"wavelength_nm": 570, "reflectance_percent": 44}, "interband_ε2": {"0.5 eV": 59, "0.75 eV": 53, "1 eV": 37, "1.25 eV": 37, "1.5 eV": 31, "2 eV": 14, "3 eV": 15, "5 eV": 13}, "plasmonic_quality_−ε1/ε2_at_633_nm": 0.1, "colour_CIELAB": {"L*": 74, "a*": 4, "b*": -4, "C*": 5}, "sunlight_absorbed_by_an_opaque_piece_percent": 44, "daylight_through_a_10_nm_film_percent": 30, "width_of_hyperbolic_range_eV": 0.0, "absorption_of_a_small_sphere_in_water_um2_per_um3": {"400 to 700 nm": 16, "700 to 1350 nm": 4.5}, "mean_interband_ε2_from_800_to_2500_nm": 42}, "structure": {"cell": {"a": 7.179, "c": 3.612}, "sites": [["Ti", "3f", 0.2452, 0, 0], ["Ti", "3g", 0.616, 0, 0.5], ["Sn", "2c", "1/3", "2/3", 0], ["As", "1b", 0, 0, 0.5]], "relaxed_in": "r²SCAN", "starting_structure": "a calculated one from the Open Quantum Materials Database"}, "ground_state": {"method": "r²SCAN", "program": "dft", "energy_above_hull_meV_per_atom": 0, "magnetic_order": "none"}, "notes_on_the_results": {"notes": ["The free electrons' plasma energy is 2.14 eV (1.4 across c and 3.1 along c). The plasmon is given for light polarised along c, where the crystal conducts best. That polarisation's ε₁ first rises through zero at 0.55 eV, but with an ε₂ of 34 that is too damped to count as a plasmon. The lowest zero that is sharp, or has little loss, is the plasmon at 17.27 eV.", "Up to 8 eV, the mean ε₂ of the transitions between bands has local peaks of 17 at 2.6 eV and 13 at 5.0 eV. For light polarised along c, the ε₂ of the transitions between bands is already over 1 at 0.3 eV, the lowest energy that is looked at, so no onset is given. A clear window, in which it stays under 1 just above the plasmon, is looked for only where the plasmon lies under 5 eV.", "At 633 nm, by axis, ε is −3.0 + 13i across c and 1.8 + 16i along c. Depending on the polarisation, it reflects 52% across c and 48% along c, a contrast of 4 points.", "Between 0.5 and 5 eV, a small sphere of it in water absorbs with its most prominent peak at 3.58 eV, where its cross-section for each volume is 43 μm² per μm³ and ε is −1.2 + 8.1i for the polarisation that absorbs most. The sphere's plasmon needs ε₁ near −3.5 and a small ε₂.", "From 5.44 eV to 5.85 eV, ε₁ is negative for one polarisation and positive for another, and that is the widest of several such stretches. But to count as hyperbolic it has to be larger in size than ε₂ in both, and no such range is 0.05 eV wide. Within that stretch it comes nearest at 5.68 eV, where ε is −1.3 + 8.8i across c and 1.0 + 8.8i along c."]}, "run_times": {"this_property": ["r²SCAN single point with independent-particle optics (9 atoms, 432 k-points, 136 bands, k·p interpolation between the k-points): 72 s on 4 vCPUs (Intel Xeon)."]}}